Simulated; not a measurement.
{"formula": "Y5AlTe4", "space_group": "I4/m", "property": "surface energy and work function", "of": {"face": "(0 0 1)", "termination": "Y5AlTe4, with Y5AlTe4 at 3.06 Å beneath it as cut"}, "method": {"name": "r²SCAN+rVV10 on a slab", "program": "dft", "known_error": "In our r²SCAN tests, work functions were 0.2 eV too low on average and up to 0.7 (37 faces of 16 crystals), and five elements' mean surface energies within 21% of measurement; compounds' are untested."}, "notes": ["The surface stress is rough: in our test on one face of a metal, it went from 0.8 to 1.9 N/m with the mesh and the thickness.", "The cut breaks 8.5 Y–Te (3.06 Å) and 2.1 Y–Al (3.06 Å) bonds per nm², for the two new faces together.", "The slab is bare and stoichiometric. A learned potential (PET-OMat) chose its cut and starting positions, from which r²SCAN+rVV10 relaxed it. A reconstruction may have been missed, and no other thickness was tried.", "The values leave out spin–orbit coupling."], "structure": {"cell": {"a": 9.716, "c": 6.112}, "sites": [["Y", "2a", 0, 0, 0], ["Y", "8h", 0.2172, 0.4039, 0], ["Al", "2b", 0, 0, 0.5], ["Te", "8h", 0.0941, 0.696, 0]], "relaxed_in": "r²SCAN+rVV10", "starting_structure": "a calculated one from the Alexandria database", "slab": {"atoms": 40, "thickness_A": 12.2, "surface_cell": {"a": 9.72, "b": 9.72, "gamma": 90.0}}}, "values": {"surface_energy_J_per_m2": 0.65, "work_function_eV": 3.25, "tensile_surface_stress_averaged_over_directions_N_per_m": 1.2, "outer_atoms_move_out_from_slab_middle_A": {"Te": 0.21, "Y": {"least": -0.38, "greatest": -0.17}, "Al": 0.12}}, "ground_state": {"method": "r²SCAN+rVV10", "program": "dft", "energy_above_hull_meV_per_atom": 13, "magnetic_order": "none"}, "run_times": {"this_property": ["The learned potential PET-OMat, first guess at the structure, which DFT may not use (10 atoms): 9 s on 4 vCPUs (AMD EPYC).", "The learned potential PET-OMat, screening and relaxations of candidate slabs, 3 runs (at most 112 atoms): from 25 s (1 face) to 3.2 min (14 faces) on 16 vCPUs, summing to 5.1 min.", "r²SCAN+rVV10 relaxation in a fixed cell, 4 runs (cell with vacuum): from 24 s (20 atoms, 36 k-points, 4 steps) to 2.1 min (60 atoms, 12 k-points, 5 steps) on 16 vCPUs, summing to 4.7 min.", "r²SCAN+rVV10 single point, 8 runs: from 17 s (20 atoms, 81 k-points, cell with vacuum) to 1.9 min (60 atoms, 27 k-points, cell with vacuum) on 16 vCPUs (AMD EPYC), summing to 6.1 min.", "Together these used 4.3 vCPU-hours.", "These runs were for 4 cuts of its faces together."]}}